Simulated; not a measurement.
{"formula": "Ba2CoO4", "space_group": "Cmcm", "property": "electric field gradients and quadrupole couplings", "method": {"name": "r²SCAN+U (U = 2.3 eV on Co)", "program": "dft", "known_error": "In our tests on 74 crystals, none a known magnet or with a U, 83 quadrupole couplings lay typically 10% from the measured ones, but small ones can be far off, and in four salts with nearly degenerate d orbitals Fe's Mössbauer splittings were mostly 1.6 to 3 times too large."}, "notes": ["The gradients are for atoms at rest. Vzz is the tensor's principal value of largest size. A coupling is the size of eQVzz/h, for the isotope's tabulated quadrupole moment Q (Stone, IAEA, INDC(NDS)-0833, 2021). A site's number counts its element's sites in the structure's order.", "The gradients are those of the magnetic state, whose order, uneven filling of the orbitals or slight distortion can give a site a gradient or an asymmetry that the structure's symmetry forbids. Where it makes a site's atoms differ, the largest is given. An NQR line leaves out the hyperfine field of that order, which would split it.", "The remaining notes are on the crystal's structure and ground state.", "In our tests on oxides, the gap in r²SCAN with a U missed measured ones by 0.5 eV on average, and was about as often too wide as too narrow.", "r²SCAN+U can choose the wrong magnetic order, or give one to a crystal that really has none."], "caution": "Some of these results are doubtful; see the notes after them.", "structure": {"cell": {"a": 8.078, "b": 11.848, "c": 5.703}, "sites": [["Ba", "8g", 0.2428, 0.1413, 0.25], ["Co", "4c", 0, 0.8574, 0.25], ["O", "8f", 0, 0.2386, 0.5049], ["O", "8g", 0.1943, 0.9277, 0.25]], "relaxed_in": "r²SCAN+U (U = 2.3 eV on Co)", "starting_structure": "a calculated one from the Alexandria database"}, "values": {"sites": {"Ba": {"Vzz_1e21_V_per_m2": 6.35, "asymmetry": 0.86, "isotope": "137Ba", "quadrupole_coupling_size_MHz": 36.2, "highest_NQR_line_MHz": 20.2}, "Co": {"Vzz_1e21_V_per_m2": -4.95, "asymmetry": 0.42, "Vzz_axis": "along a", "isotope": "59Co", "quadrupole_coupling_size_MHz": 50.3, "highest_NQR_line_MHz": 10.6}, "O1": {"Vzz_1e21_V_per_m2": 3.59, "asymmetry": 0.41, "isotope": "17O", "quadrupole_coupling_size_MHz": 2.22, "highest_NQR_line_MHz": 0.647}, "O2": {"Vzz_1e21_V_per_m2": 2.98, "asymmetry": 0.61, "isotope": "17O", "quadrupole_coupling_size_MHz": 1.84, "highest_NQR_line_MHz": 0.52}}}, "ground_state": {"method": "r²SCAN+U", "program": "dft", "energy_above_hull_meV_per_atom": 122, "magnetic_order": "antiferromagnetic"}, "notes_on_the_results": {"notes": ["By Löwdin's projections, Co's d orbitals hold 6.91 electrons, and dxy + dx²−y² − (dxz + dyz)/2 − dz² is −0.01, with z along the axis of Vzz. These counts move charge from anions to cations, so they compare only between sites with like neighbours, and to about 0.03 electron. A positive imbalance makes Vzz more positive, but uneven p orbitals, which aren't counted, often outweigh it.", "Where the asymmetry is near 1, Vzz's sign and axis say little.", "The remaining notes are on the crystal's structure and ground state.", "The crystal lies 122 meV per atom above another structure of this formula, one from the Materials Project in space group P2_1/c."]}, "run_times": {"this_property": ["r²SCAN+U single point with electric field gradients (28 atoms, 96 k-points, spin-polarised): 26 s on 16 vCPUs (AMD EPYC).", "r²SCAN+U single point (28 atoms, 96 k-points, spin-polarised): 64 s on 16 vCPUs (Intel Xeon).", "Together these used 24 vCPU-minutes."]}}